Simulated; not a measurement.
{"material": "amorphous Si₅₉Al₂₄Ba₁₇ oxide", "nominal_atomic_percent": {"Al": 8.86, "Ba": 6.27, "O": 63.1, "Si": 21.77}, "how_its_cells_were_made": "The learned potential PET-MAD-S 1.6 cooled 6 melts of about 100 atoms (starting temperature 4200 to 4400 K) at 93 to 97 K/ps, with its pressure corrected to DFT's, to 45% of their starting temperature, and then to 300 K in a few ps. VASP, in r²SCAN+rVV10 without spin, then relaxed each glass's atoms and volume at 0 K. Springs kept the hot anions from pairing. So fast a quench leaves more disorder than a real glass has, and the composition may really crystallise or unmix.", "cell": "Number 1 of 6. One cell's values scatter about the glass's.", "atoms_in_the_cell": {"Al": 8, "Ba": 6, "O": 62, "Si": 22}, "structure": {"method": "A learned potential's quench, last relaxed in r²SCAN+rVV10 by our DFT code.", "cubic_cell_side_angstrom": 11.26, "positions_angstrom": {"Al": [[0.94, 6.12, 6.09], [10.7, 10.08, 0.47], [4.47, 0.49, 10.45], [9.85, 4.88, 9.26], [1.74, 10.48, 9.16], [9.23, 10.31, 5.43], [1.81, 3.51, 5.35], [4.67, 5.07, 6.47]], "Ba": [[2.08, 8.15, 2.56], [1.98, 3.16, 8.74], [10.93, 1.12, 3.68], [6.14, 7.27, 2.28], [7.23, 1.46, 8.02], [0.44, 4.25, 1.28]], "O": [[6.28, 4.5, 6.08], [7.82, 1.79, 0.36], [9.72, 8.52, 8.78], [1.57, 4.64, 6.7], [0.86, 7.95, 9.65], [0.26, 5.37, 9.82], [1.2, 2.19, 11.14], [0.15, 7.17, 7.17], [3.12, 9.63, 8.58], [2.65, 2.05, 5.69], [3.98, 0.07, 6.69], [9.46, 5.38, 2.92], [6.87, 1.13, 2.7], [10.62, 5.31, 5.35], [5.69, 6.5, 9.43], [7.29, 4.06, 3.58], [10.31, 0.02, 6.43], [5.58, 0.26, 0.49], [9.6, 2.87, 2.5], [9.42, 3.52, 10.32], [2.84, 6.24, 9.48], [0.05, 2.86, 5.58], [6.26, 7.84, 5.13], [0.62, 9.66, 7.83], [10.13, 4.1, 7.72], [10.64, 7.46, 3.88], [1.77, 4.18, 3.66], [8.27, 0.37, 4.86], [8.36, 6.42, 5.08], [5.52, 2.79, 1.09], [2.73, 0.05, 10.69], [0.54, 0.05, 1.4], [7.93, 4.39, 1.08], [4.3, 6.77, 6.53], [4.33, 4.58, 8.14], [7.4, 8.36, 9.76], [5.87, 10.74, 4.45], [5.32, 9.14, 7.21], [4.5, 9.34, 2.49], [0.44, 10.73, 10.36], [3.4, 0.07, 4.04], [1.49, 10.96, 5.66], [1.29, 0.67, 8.11], [8.56, 8.89, 6.05], [3.94, 8.97, 4.99], [8.37, 8.26, 2.76], [7.27, 7.02, 7.4], [1.53, 6.51, 0.56], [3.74, 6.1, 2.88], [6.43, 2.08, 5.14], [6.71, 3.52, 10.12], [9.17, 9.91, 11.01], [4.41, 4.71, 10.79], [1.93, 6.55, 4.71], [10.13, 9.96, 3.95], [8.43, 5.9, 9.42], [3.67, 4.5, 5.14], [8.69, 3.39, 5.67], [4.37, 2.2, 10.04], [8.21, 10.72, 8.65], [5.19, 11.15, 8.98], [10.83, 8.84, 1.69]], "Si": [[7.66, 7.6, 5.96], [1.27, 0.63, 0.06], [4.34, 5.6, 9.39], [11.21, 8.24, 8.32], [0.52, 11.06, 6.96], [2.93, 0.5, 5.54], [8.56, 4.05, 2.55], [9.72, 6.21, 4.27], [4.48, 10.09, 3.88], [4.39, 10.27, 7.88], [1.39, 6.51, 10.25], [4.9, 8.14, 6.0], [5.21, 3.32, 10.84], [2.89, 5.38, 4.0], [8.6, 9.48, 9.56], [9.86, 8.67, 2.99], [7.25, 6.92, 9.02], [8.04, 3.33, 11.09], [10.19, 3.85, 6.15], [6.44, 1.41, 1.19], [7.14, 3.57, 5.13], [6.84, 0.74, 4.26]]}}, "density": {"method": "The volume that VASP's r²SCAN+rVV10 gave after the learned potential's quench.", "known_error": "It was 4% from the measured density (root mean square) in 45 oxide glasses and dense films.", "g_per_cm3": 3.08}, "thermal_conductivity": {"method": "Calculated by the harmonic theory of Allen and Feldman, in r²SCAN+rVV10 without spin, by our plane-wave PAW DFT code. That relaxed the cell's atoms again at its volume, to 0.003 eV/Å, and found its force constants by perturbation theory, at 500 eV and Γ. They were interpolated to 4×4×4 wavevectors, with the long-ranged forces of the Born charges. A mode's diffusivity sums its couplings to the others by the heat flux, and we gave that sum's delta function a Gaussian's standard deviation of 1.4 meV, which is four spacings of the lower half of the modes. The modes have Bose–Einstein statistics, and the structure is frozen at every temperature. Anharmonicity, the long free paths of sound waves, any electrons' heat and a film's interfaces are left out.", "known_error": "It usually reads low, and it failed its check on films. For about 55 bulk oxide glasses at room temperature, it gave a median 0.8 of the measured value, and 0.65 to 1.1 for eight in ten. About a quarter of those were measured as diffusivities, which we multiplied by our own heat capacities. For 19 oxide and nitride films the median was 0.8 too, but that range was 0.5 to 1.6, and it predicted the changes between one laboratory's films no better than assuming none. In–Zn and In–Ga–Zn oxides read 0.45 to 0.75, and no oxide of Hf or Zr could be checked. Other temperatures are nearly unchecked, and the cold values can be much lower still, as Si₃N₄'s was at 100 K.", "cautions": ["Some of these results are doubtful; see the notes after them."], "at_300_k_w_per_m_k": 0.726, "along_x_y_and_z_at_300_k_w_per_m_k": [0.826, 0.71, 0.641], "by_temperature_w_per_m_k": {"100 K": 0.376, "150 K": 0.513, "200 K": 0.608, "250 K": 0.675, "300 K": 0.726, "400 K": 0.795, "500 K": 0.838, "600 K": 0.866}, "notes_on_the_results": {"cautions": ["In this cell, some interpolated modes away from Γ are imaginary, and are left out."]}}, "dielectric_response": {"method": "Perturbation theory in r²SCAN+rVV10 by our DFT code, on a shifted 2×2×2 mesh, with the ions' part from the harmonic modes at Γ. One soft mode can dominate that part in a cell.", "known_error": "These weren't themselves checked against measurements. In 356 oxide cells both constants were a median 2% above those of a method in VASP, whose static constant erred by about 25% against measured oxides. That one was 1.6 to 1.8 times too high for five of nine films with much La or Zr, and only 0.4 to 0.6 of the four highest measured constants, those of Nb₂O₅, SrTa₂O₆, LaLuO₃ and a bismuth borate.", "electronic_dielectric_constant": 2.47, "static_dielectric_constant": 8.35, "mean_born_charges_e": {"Al": 2.69, "Ba": 2.61, "O": -1.71, "Si": 3.13}}, "run_times": ["r²SCAN+rVV10 relaxation, perturbation theory with a field and Allen–Feldman sums in our DFT code (98 atoms): 445 s on 16 vCPUs (AMD EPYC)."]}